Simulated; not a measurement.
{"formula": "Zr2VN2", "space_group": "C2/m", "property": "electric field gradients and quadrupole couplings", "method": {"name": "r²SCAN", "program": "dft", "known_error": "In our tests on 74 crystals, 83 quadrupole couplings of various elements lay typically 10% from the measured ones, and within 25% four times in five, though small ones can be far off."}, "notes": ["The gradients are for atoms at rest. Vzz is the tensor's principal value of largest size. A coupling is the size of eQVzz/h, for the isotope's tabulated quadrupole moment Q (Stone, IAEA, INDC(NDS)-0833, 2021). A site's number counts its element's sites in the structure's order."], "values": {"sites": {"Zr1": {"Vzz_1e21_V_per_m2": -3.42, "asymmetry": 0.1, "isotope": "91Zr", "quadrupole_coupling_size_MHz": 14.6, "highest_NQR_line_MHz": 4.36}, "Zr2": {"Vzz_1e21_V_per_m2": -2.81, "asymmetry": 0.69, "isotope": "91Zr", "quadrupole_coupling_size_MHz": 11.9, "highest_NQR_line_MHz": 3.33}, "V": {"Vzz_1e21_V_per_m2": -6.58, "asymmetry": 0.47, "Vzz_axis": "towards a neighbouring N", "isotope": "51V", "quadrupole_coupling_size_MHz": 8.27, "highest_NQR_line_MHz": 1.73}, "N1": {"Vzz_1e21_V_per_m2": -0.81, "asymmetry": 0.12, "isotope": "14N", "quadrupole_coupling_size_MHz": 0.399, "highest_NQR_line_MHz": 0.311}, "N2": {"Vzz_1e21_V_per_m2": 0.91, "asymmetry": 0.79, "isotope": "14N", "quadrupole_coupling_size_MHz": 0.449, "highest_NQR_line_MHz": 0.425}}}, "structure": {"cell": {"a": 10.047, "b": 4.643, "c": 6.149, "beta": 115.75}, "sites": [["Zr", "4i", 0.0246, 0, 0.2732], ["Zr", "4i", 0.3222, 0, 0.8911], ["V", "4i", 0.3614, 0, 0.3939], ["N", "4i", 0.1724, 0, 0.0898], ["N", "4i", 0.4923, 0, 0.7432]], "relaxed_in": "r²SCAN", "starting_structure": "a calculated one from the Alexandria database"}, "ground_state": {"method": "r²SCAN", "program": "dft", "energy_above_hull_meV_per_atom": 38, "magnetic_order": "none"}, "notes_on_the_results": {"notes": ["By Löwdin's projections, V's d orbitals hold 3.85 electrons, and dxy + dx²−y² − (dxz + dyz)/2 − dz² is +0.11, with z along the axis of Vzz. These counts move charge from anions to cations, so they compare only between sites with like neighbours, and to about 0.03 electron. A positive imbalance makes Vzz more positive, but uneven p orbitals, which aren't counted, often outweigh it.", "At Zr1, Zr2, N1 and N2, a coarser mesh of k-points may change the gradient by up to a quarter, or by 0.04 × 10²¹ V/m² where it is small."]}, "run_times": {"this_property": ["r²SCAN single point with electric field gradients, 2 runs (10 atoms): 17 s (1,485 k-points) and 31 s (3,240 k-points) on 16 vCPUs (AMD EPYC).", "r²SCAN single point (10 atoms, 768 k-points): 14 s on 16 vCPUs (AMD EPYC).", "Together these used 17 vCPU-minutes."]}}